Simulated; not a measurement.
{"formula": "Pd", "space_group": "Fm-3m", "property": "dilute substitutional solute", "of": {"solute": "Te"}, "method": {"name": "r²SCAN supercell, relaxed in a fixed cell and corrected for its strain", "program": "dft", "known_error": "In pure non-magnetic metals, plain r²SCAN missed 22 measured heats of solution by 0.13 eV on average and up to 0.5, 32 changes of volume by 0.6 Å³ and up to 3.8, with transition metals' the worst, and 18 bindings with a vacancy by 0.07 eV and up to 0.2, and all three heats at saturation were 0.3 to 0.7 eV too high; no magnet was checked in this functional."}, "notes": ["One atom of Te took the place of one of Pd in a ferromagnetic supercell of 48 atoms that repeats every 9.6 Å, and the atoms were relaxed in the fixed cell.", "No site between the atoms was calculated. Each relaxation kept its starting symmetry, so a lower form with less would have been missed. Zero-point motion and the entropy of vibrations are left out."], "caution": "The crystal's structure or ground state is in some doubt; see the notes after the results.", "values": {"replaces": "Pd", "heat_of_solution_from_its_element_eV": -1.05, "heat_of_solution_at_saturation_eV": 0.2, "change_of_volume_Å3_per_solute_atom": 4.9}, "structure": {"cell": {"a": 3.912}, "sites": [["Pd", "4a", 0, 0, 0]], "relaxed_in": "r²SCAN", "starting_structure": "a measured one from the Crystallography Open Database"}, "ground_state": {"method": "r²SCAN", "program": "dft", "energy_above_hull_meV_per_atom": 0, "magnetic_order": "ferromagnetic"}, "notes_on_the_results": {"notes": ["Its heat of solution is −1.05 eV, counted from trigonal Te (space group P3_121), so dissolving it gives off heat. At saturation the heat is 0.20 eV, with a chemical potential, counted from the element at 0 K, of −1.25 eV for Te, in equilibrium with solid Pd₅Te (structure by analogy). The higher that is, the less dissolves.", "Relaxing moves the nearest atoms: 12 Pd by 0.02 Å outwards on average. By the cell's stress and the host's bulk modulus, each atom of Te would swell the crystal by 4.9 Å³, or 33% of a mean atom's volume. For the fixed cell's strain, 0.01 eV has been taken off its energy there. The Te has next to no moment. It changes the crystal's net moment by −4.03 μB.", "The remaining notes are on the crystal's structure and ground state.", "Learned potentials relaxed some other structures of this formula and put them higher, and DFT didn't calculate them, so one may still be lower.", "DFT often gives a metal weak moments that the real one lacks, so this one's may not be real."]}, "run_times": {"this_property": ["Choice of a supercell: 4 s on 16 vCPUs (AMD EPYC).", "r²SCAN single point, 3 runs (1 atom, 10,368 k-points, spin-polarised): 42 to 52 s each on 4 vCPUs (AMD EPYC), summing to 2.3 min.", "r²SCAN single point (48 atoms, 6×6×6 k-mesh, spin-polarised): 6.5 min on 16 vCPUs (AMD EPYC).", "r²SCAN relaxation in a fixed cell, 2 runs (48 atoms, 3×3×3 k-mesh, spin-polarised, 4 steps): 84 to 90 s each on 16 vCPUs.", "Together these used 2.7 vCPU-hours.", "Its runs, timed or not, include those on the perfect crystal, but not any shared ones behind its elements' energies and its competing phases."]}}